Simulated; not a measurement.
{"formula": "LiB13C2", "space_group": "Imma", "property": "band gap under pressure", "method": {"name": "r²SCAN, from cells of slightly less and more volume with the shape and atoms relaxed, at 0 K", "program": "dft", "known_error": "In our tests of r²SCAN on nine mostly stiff crystals without moments, the gap's dE/d ln V was on average 1.0 eV from the measured one and its dE/dP 7 meV per GPa, though a soft crystal's error per GPa can be many times that."}, "notes": ["The remaining notes are on the crystal's structure and ground state.", "The gap in r²SCAN is typically 20 to 30% too narrow, by our tests."], "caution": "Some of these results are doubtful; see the notes after them.", "structure": {"cell": {"a": 5.664, "b": 10.81, "c": 8.028}, "sites": [["Li", "4e", 0, 0.25, 0.1962], ["B", "4e", 0, 0.25, 0.8641], ["B", "8h", 0, 0.0738, 0.6772], ["B", "8h", 0, 0.1667, 0.4878], ["B", "16j", 0.1604, 0.0689, 0.3408], ["B", "16j", 0.2469, 0.0717, 0.9485], ["C", "8h", 0, 0.1193, 0.8704]], "relaxed_in": "r²SCAN", "starting_structure": "a calculated one from the Materials Project"}, "values": {"gap_slope_with_pressure_meV_per_GPa": 0.3, "gap_slope_with_log_volume_eV": -0.06, "least_direct_gap_slope_with_log_volume_eV": 0.63, "hydrostatic_bulk_modulus_GPa": 206}, "ground_state": {"method": "r²SCAN", "program": "dft", "energy_above_hull_meV_per_atom": 0, "band_gap_eV": 2.8, "magnetic_order": "none"}, "notes_on_the_results": {"notes": ["With 2% less and more volume (steps of 0.02 in ln V), and the shape and atoms relaxed, the pressure changes by +4.27 and −3.98 GPa, which is a bulk modulus of 206 GPa. Each 1% of volume changes a by 0.30%, b by 0.37% and c by 0.33%.", "The r²SCAN gap changes by 0 meV when squeezed and by −2 meV when stretched, so dE/d ln V is −0.06 eV and dE/dP is 0.3 meV per GPa. The two sides differ, so that slope is rough.", "The least direct gap changes by −12 meV when squeezed and by +13 meV when stretched, so its dE/d ln V is 0.63 eV and its dE/dP is −3.0 meV per GPa.", "A slope of under 1 eV in the volume is within the method's error, so even its sign is unsure."]}, "run_times": {"this_property": ["r²SCAN relaxation in a fixed cell, 6 runs (32 atoms, 192 k-points): from 10 s (2 steps) to 17 s (5 steps) on 16 vCPUs, summing to 84 s.", "r²SCAN single point with band energies, 3 runs (32 atoms, 45 k-points, bands at 48 k-points): 6 to 8 s each on 16 vCPUs (AMD EPYC), summing to 21 s.", "Together these used 28 vCPU-minutes."]}}